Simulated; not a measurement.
{"formula": "ZrPd2In2", "space_group": "Pmmn", "property": "optical response and colour of a metal", "method": {"name": "r²SCAN", "program": "dft", "known_error": "In our tests on 21 metals, its reflectance near 633 nm missed the measured one by 4 percentage points in the median, but by 19 to 28 in copper, TiN and AuAl₂, and in an earlier test by 38 in VN."}, "notes": ["The spectrum is that of independent particles, without local fields or spin–orbit coupling. The free electrons' damping isn't calculated, but taken as 0.1 eV. The transitions between bands are smeared by 0.1 eV, and their lifetimes, which would smooth peaks and dips, are left out.", "A reflectance is a flat surface's at normal incidence, and the colour is that of its mirror reflection in daylight. They and ε are means over polarisations. The film is free-standing and has that mean ε, and the sunlight is AM1.5G. The sphere is far smaller than the wavelength, and a value for a range is a mean over photon energy. The dip is the lowest clear local minimum from 390 to 750 nm, and its place is only rough.", "The lowest plasmon is taken as the first energy at which ε₁ rises through zero with an ε₂ under 2, or under 5 if that zero is sharp. The strongest peak of energy loss can lie far higher. Over 8 eV ε₁ often grazes zero, so the plasmon can be many eV wide, and another zero could have counted. Its energy hasn't been tested against measurement."], "values": {"unscreened_plasma_energy_of_free_electrons_eV": 3.84, "least_unscreened_plasma_energy_over_polarisations_eV": 2.01, "polarisation_of_plasmon_and_onset": "along a", "lowest_plasmon_eV": 12.13, "interband_onset_eV": null, "reflectance_percent": {"450 nm": 46, "550 nm": 51, "633 nm": 56, "650 nm": 58}, "permittivity_at_633_nm": {"ε1": -4.3, "ε2": 22}, "dip_in_reflectance": {"wavelength_nm": 390, "reflectance_percent": 43}, "interband_ε2": {"0.5 eV": 43, "0.75 eV": 35, "1 eV": 27, "1.25 eV": 21, "1.5 eV": 24, "2 eV": 20, "3 eV": 13, "5 eV": 8.6}, "plasmonic_quality_−ε1/ε2_at_633_nm": 0.19, "colour_CIELAB": {"L*": 77, "a*": 1, "b*": 6, "C*": 6}, "sunlight_absorbed_by_an_opaque_piece_percent": 44, "daylight_through_a_10_nm_film_percent": 27, "width_of_hyperbolic_range_eV": 0.0, "absorption_of_a_small_sphere_in_water_um2_per_um3": {"400 to 700 nm": 16, "700 to 1350 nm": 5.6}, "mean_interband_ε2_from_800_to_2500_nm": 29}, "structure": {"origin_choice": 2, "cell": {"a": 4.586, "b": 4.597, "c": 9.601}, "sites": [["Zr", "2a", 0.25, 0.25, 0.1746], ["Pd", "2b", 0.25, 0.75, 0.3306], ["Pd", "2b", 0.25, 0.75, 0.9926], ["In", "2a", 0.25, 0.25, 0.5046], ["In", "2a", 0.25, 0.25, 0.8281]], "relaxed_in": "r²SCAN", "starting_structure": "a calculated one from the Alexandria database"}, "ground_state": {"method": "r²SCAN", "program": "dft", "energy_above_hull_meV_per_atom": 43, "magnetic_order": "none"}, "notes_on_the_results": {"notes": ["The free electrons' plasma energy is 3.84 eV (4.7 along a, 4.2 along b and 2.0 along c). The plasmon is given for light polarised along a, where the crystal conducts best. That polarisation's ε₁ first rises through zero at 1.52 eV, but with an ε₂ of 15 that is too damped to count as a plasmon. The lowest zero that is sharp, or has little loss, is the plasmon at 12.13 eV.", "Up to 8 eV, the mean ε₂ of the transitions between bands has local peaks of 29 at 1.7 eV and 15 at 3.5 eV. For light polarised along a, the ε₂ of the transitions between bands is already over 1 at 0.3 eV, the lowest energy that is looked at, so no onset is given. A clear window, in which it stays under 1 just above the plasmon, is looked for only where the plasmon lies under 5 eV.", "At 633 nm, by axis, ε is −1.8 + 13i along a, −1.5 + 16i along b and −9.5 + 37i along c. Depending on the polarisation, it reflects 49% along a, 52% along b and 68% along c, a contrast of 18 points by the unrounded values.", "The absorption of a small sphere of it in water has no strong, clear peak between 0.5 and 5 eV, but rises to 62 μm² per μm³ by 5 eV. The sphere's plasmon needs ε₁ near −3.5 and a small ε₂.", "From 0.3 eV, the lowest energy that is looked at, to 1.58 eV, ε₁ is negative for one polarisation and positive for another, and that is the widest of several such stretches. But to count as hyperbolic it has to be larger in size than ε₂ in both, and no such range is 0.05 eV wide. Within that stretch it comes nearest at 0.50 eV, where ε is −67 + 65i along a, −34 + 66i along b and 29 + 33i along c."]}, "run_times": {"this_property": ["r²SCAN single point with independent-particle optics (10 atoms, 294 k-points, 147-point k-mesh for the optics, 165 bands, k·p interpolation between the k-points): 2.2 min on 4 vCPUs (AMD EPYC)."]}}